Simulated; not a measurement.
{"fragment": "AlCpCl", "formula": "AlC5H5Cl", "abbreviations": {"Cp": "cyclopentadienyl, C5H5"}, "face": "RuAl(100)", "about": "Part of a network of reactions for the thermal atomic layer deposition of RuAl on itself. The slab was cut from the crystal at rev-vdW-DF2's lattice (a = 2.993 Å), and is 8.8 Å thick, with its lowest 57% of atoms held and Al outermost. In rev-vdW-DF2 it had the lowest surface energy of 8 endings of 5 low-index faces that aren't polar, each in its smallest cell, at chemical potentials midway between those of the film's equilibria with its two neighbouring solids. In rev-vdW-DF2's tests of this slab with Cl, CO and an adatom, a finer k-mesh than the energies' moved an energy of adsorption by up to 0.02 eV (0.9%), a wider cell (where the site was the same) by 0.02 eV (0.9%), and more held layers by 0.02 eV (1.2%), where the percentages are of those energies' mean size.", "method": "Plane-wave PAW DFT. rev-vdW-DF2 made the structures and vibrations, from starts that learned potentials proposed, and r²SCAN+rVV10, optB88-vdW and RPBE are single points on those structures. optB88-vdW is close kin to rev-vdW-DF2, so their agreement shows little, and RPBE has no dispersion, so it binds large fragments too weakly. A star marks what is adsorbed. Each fragment is alone in its cell on a clean face, where a film that grows is crowded and rough. Energies are electronic, with no zero-point energy unless they say so. The slab is Al48Ru36, with its lowest 48 atoms held, in a cell of 1.07 nm² by 27.5 Å, with a dipole correction. Its k-mesh is 2×2 shifted for structures and 3×3 for energies, which are extrapolated from a Gaussian smearing of 0.2 eV. Each energy had a search for lower electronic states. rev-vdW-DF2's also tested for a magnet, and the other methods have spin only where it found one. Free molecules and solids were relaxed in rev-vdW-DF2 too, in cells and meshes of their own, and each method has one cutoff for them and the slab. Atoms count as bonded within 1.22 times the sum of their covalent radii plus 0.1 Å, and hollows of different stacking aren't told apart. Wavenumbers are with the slab held still, so by the reduced mass the stretch of a bond to one of its atoms is too low, by up to about half where that atom is much the lighter.", "search": "The learned potential PET-MAD relaxed 112 starts, which were made by docking it at random sites. It then tried 96 changes to the lowest. Another learned potential relaxed 144 more starts. DFT relaxed 5 of the proposed structures.", "known_errors": ["Against 9 binding energies of H, O and small molecules on Ru, Rh and Ir, derived from measurements, the mean absolute error was 0.33 eV (29% of the mean size) in rev-vdW-DF2, 0.49 (43%) in r²SCAN+rVV10, 0.33 (29%) in optB88-vdW and 0.29 (25%) in RPBE. In rev-vdW-DF2, all of them were too strong. RPBE's error is mostly that of NH₃ and two alkanes, which it binds too weakly or not at all. In rev-vdW-DF2, 7 differences between them of over 0.2 eV (0.61 on average) were 25% off, and 100% had the right sign. So rev-vdW-DF2 missed our pass mark (0.2 eV and 25%, with differences under 50% off and 85% right in sign). Trends between faces are barely tested. No measured case had a halogen, a precursor or a large ligand, or was on Mo or a compound.", "In all 26 whole reactions that were checked against tabulated enthalpies (of metal halides, carbonyls and RuO₄), all four methods put the way from the gaseous precursor to the film too far uphill, by a mean 1.6 to 1.9 eV a molecule (47% to 57% of the mean size). Their spread doesn't show this error, and how it's shared among the steps is unknown.", "A random 75 early fragments were searched again, about three times as hard and from another seed. In rev-vdW-DF2 that found a state over 0.1 eV lower (3% of a mean formation energy) in 6 of them, by at most 0.8 eV. The larger ones among them had had about 50 to 65 starts on PET-MAD, where later ones have 112."], "first_starts_that_became_something_else_on_PET-MAD": {"Al(Cp)* + Cl*": 12}, "formation_energy_eV": {"reaction": "Al(solid) + 5 CH4(g) + HCl(g) → AlCpCl* + 8 H2(g)", "rev-vdW-DF2": 3.58, "r²SCAN+rVV10": 4.27, "optB88-vdW": 3.33, "RPBE": 5.15, "range": "1.82 eV, 45% of their mean size (0.94 eV without RPBE)", "signs": "agree"}, "in_rev-vdW-DF2": {"bonded": "Al to 4 Al and 1 Ru; Cl to 1 Al", "bonds_to_the_slab_Å": {"Al1–Ru(s)": [2.38], "Al1–Al(s)": [2.77, 2.9, 2.9, 2.96], "Cl12–Al(s)": [2.46]}, "own_bonds_Å": {"C2–C4": 1.41, "Al1–C6": 2.18, "C4–C6": 1.41, "Al1–C8": 2.19, "C6–C8": 1.46, "C2–C10": 1.42, "C8–C10": 1.41, "Al1–Cl12": 2.33}, "bader_charge_e": 0.17, "bader_charges_e": {"Al1": 1.83, "C2": -0.18, "C4": -0.07, "C6": -0.34, "C8": -0.34, "C10": -0.07, "Cl12": -0.89}, "work_function_eV": {"clean": 3.36, "with_it": 3.37}, "d_band_centre_of_the_bonded_atoms_when_clean_eV": -1.24, "largest_move_of_a_slab_atom_Å": 0.69, "wavenumbers_cm-1": "37 64 70 82 119 156 157 167 182 214 317 446 569 597 734 745 780 824 827 841 867 977 1008 1050 1052 1106 1241 1333 1350 1422 1424 3110 3116 3126 3130 3139", "poses_and_their_eV_above_it_on_the_structures_mesh": [["Al to 4 Al and 1 Ru; Cl to 1 Al", 0.0], ["Al to 1 Al; Cl to 1 Al", 0.07], ["Al to 4 Al and 1 Ru; C to 1 Al (×2); Cl to 1 Al", 0.13], ["Al to 4 Al and 1 Ru; C to 1 Al (×2); Cl to 1 Al", 0.24]], "structure_Å": "Al1 0.00 0.00 1.81; C2 2.83 0.57 2.87; H3 3.84 0.77 2.52; C4 2.31 -0.70 3.19; H5 2.81 -1.66 3.05; C6 0.99 -0.54 3.68; H7 0.37 -1.31 4.14; C8 0.71 0.89 3.68; H9 -0.16 1.36 4.13; C10 1.86 1.55 3.19; H11 1.96 2.62 3.04; Cl12 -2.15 -0.42 2.62; Ru(s) 0.12 0.02 -0.57; Al(s) -2.18 -0.44 0.16; Al(s) 0.57 -2.25 0.08; Al(s) 2.39 0.48 0.14; Al(s) -0.33 2.30 0.08"}, "run_times": ["a search for a fragment's poses with the learned potential PET-MAD (96 atoms): 858 s on 16 vCPUs (AMD EPYC).", "relaxations with a learned potential, and not DFT (96 atoms): 36 s on one shared H100.", "rev-vdW-DF2 relaxation of a slab, 6 runs (84 to 96 atoms): 28 to 359 s each on 16 vCPUs (AMD EPYC).", "rev-vdW-DF2 single point on a slab, with a search for lower electronic states, 4 runs (84 to 96 atoms): 16 to 354 s each on 16 vCPUs (AMD EPYC).", "r²SCAN+rVV10 single point on a slab, with a search for lower electronic states, 2 runs (84 to 96 atoms): 105 to 239 s each on 16 vCPUs (AMD EPYC, Intel Xeon).", "optB88-vdW single point on a slab, with a search for lower electronic states, 2 runs (84 to 96 atoms): 30 to 83 s each on 16 vCPUs (AMD EPYC).", "RPBE single point on a slab, with a search for lower electronic states, 2 runs (84 to 96 atoms): 25 to 42 s each on 16 vCPUs (AMD EPYC).", "rev-vdW-DF2 force constants of an adsorbate by finite differences in the DFT code, 2 runs (96 atoms): 778 to 980 s each on 16 vCPUs (Intel Xeon)."]}